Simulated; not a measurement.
{"formula": "BaHo2CuO5", "space_group": "Pnma", "property": "relaxed structure and ground state", "method": {"name": "PBE", "program": "our DFT code", "in_general": "The crystal is relaxed with density functional theory in our DFT code, a plane-wave PAW code, using PBE, a GGA functional, with spin. DFT starts from a learned potential's guess (PET-MAD or PET-OMat) where that lies near the starting structure, and from the starting structure too where the guess goes far. A few collinear magnetic orders are tried wherever a moment survives, and the relaxation keeps the starting symmetry unless such an order lowers it. All this is at 0 K, for perfectly ordered crystals, without zero-point energy, spin–orbit coupling, a Hubbard U or long-range dispersion forces.", "caveats": ["Holding 4f in the core can leave false steps in formation energy against La and Lu, which keep it in the valence. We haven't measured them in PBE. A frozen 4f shell overstates the lanthanides' contraction. In our r²SCAN tests against measured cells, insulators' volumes were typically 2% too large with Pr or Nd and 1 to 2% too small with Dy to Tm, against 0.5% too large with Y, La or Lu.", "Our PAW files hold the 4f electrons of Ho in the core, as those of a trivalent ion, so its 4f moments and levels are left out unless a method treats that shell by name."]}, "notes": ["Ho is calculated as trivalent, with its 4f electrons held in the core, so their moment and levels are left out. Its PAW file is pslibrary's, regenerated by Quantum ESPRESSO 7.5's atomic code with an added f projector that was set by agreement with VASP.", "Holding 4f in the core can leave false steps in formation energy against La and Lu, which keep it in the valence. We haven't measured them in PBE. A frozen 4f shell overstates the lanthanides' contraction. In our r²SCAN tests against measured cells, insulators' volumes were typically 2% too large with Pr or Nd and 1 to 2% too small with Dy to Tm, against 0.5% too large with Y, La or Lu."], "values": {"volume_Å3_per_atom": 13.84, "density_g_per_cm3": 8.14, "formation_energy_eV_per_atom": -2.705, "band_gap_eV": 0.85, "least_direct_gap_eV": 0.85, "magnetic_order_without_4f_moments": "antiferromagnetic", "net_spin_moment_without_4f_moments_μB_per_formula_unit": 0.0, "largest_atomic_spin_moment_without_4f_moments_μB": 0.54}, "structure": {"cell": {"a": 12.188, "b": 5.676, "c": 7.204}, "sites": [["Ba", "4c", 0.0952, 0.25, 0.068], ["Ho", "4c", 0.2131, 0.25, 0.6128], ["Ho", "4c", 0.4261, 0.25, 0.8966], ["Cu", "4c", 0.339, 0.25, 0.281], ["O", "4c", 0.4008, 0.25, 0.5841], ["O", "8d", 0.0683, 0.5052, 0.6605], ["O", "8d", 0.2279, 0.0033, 0.3553]], "relaxed_in": "PBE", "starting_structure": "a measured one from the Crystallography Open Database", "before_relaxation": {"space_group": "Pnma", "cell": {"a": 12.182, "b": 5.663, "c": 7.134}, "sites": [["Ba", "4c", 0.0952, 0.25, 0.0696], ["Ho", "4c", 0.2116, 0.25, 0.6162], ["Ho", "4c", 0.426, 0.25, 0.8957], ["Cu", "4c", 0.3405, 0.25, 0.287], ["O", "4c", 0.3996, 0.25, 0.5806], ["O", "8d", 0.0672, 0.5073, 0.666], ["O", "8d", 0.2278, 0.004, 0.3562]]}}, "measured": ["Measured at an unlisted temperature: a = 12.182 Å, b = 5.663 Å and c = 7.134 Å (Salinas-Sanchez et al., Journal of Solid State Chemistry, 1992; COD 1006052). The relaxed volume is 1.3% larger. In the measured cell, the relaxed fractional coordinates put every atom within 0.05 Å of its measured place."], "notes_on_the_results": {"notes": ["Relaxed BaHo₂CuO₅: space group Pnma, 36 atoms in the primitive cell, 13.84 Å³ per atom, 8.14 g/cm³", "Neighbours: Ba has 11 O at 2.61 to 3.29 Å. Ho1 has 7 O at 2.30 to 2.37 Å. Ho2 has 7 O at 2.27 to 2.38 Å and 1 Cu at 2.97 Å. Cu has 5 O (2 at 1.99, 2 at 2.02 and 1 at 2.31 Å) and 2 Ho at 2.84 and 2.97 Å [CuO₅ square pyramid]. O1 has 2 Ho at 2.27 and 2.30 Å, 1 Cu at 2.31 Å and 3 Ba (1 at 2.61 and 2 at 2.84 Å). O2 and O3 have 1 Cu at 1.99 to 2.02 Å, 3 Ho at 2.30 to 2.38 Å and 2 Ba at 2.98 to 3.29 Å. The shortest Ho–Ho distance is 3.30 Å, Ba–Cu 3.31 Å, Ba–Ho 3.58 Å and Ba–Ba 3.79 Å.", "Formation energy: −2.705 eV per atom, from bcc Ba (space group Im-3m), hcp Ho (space group P6_3/mmc), fcc Cu (space group Fm-3m) and O₂ molecules.", "Magnetism: antiferromagnetic, with no net moment. Spins are opposed in half of the Cu–Cu pairs at 5.07 Å and in all at 5.68 Å. The spins form alternating (011) layers, 4.5 Å apart. The moments within atomic spheres, whose radii are about 0.4 of each atom's shortest bond and so grow with it, are Cu ±0.54, O2 ±0.09, O3 ±0.09 μB. Ho's 4f moment is left out, since its 4f electrons are held in the core.", "This is the lowest state found from 14 collinear starts. On the structure relaxed from parallel spins, rougher runs with fewer k-points give the states these energies in meV per Cu, by the share of Cu–Cu pairs that are opposed: this order (half at 5.07 Å, half at 5.78 Å, none at 6.11 Å and all at 7.20 Å), −19.6; half at 5.07 Å, half at 5.78 Å, none at 6.11 Å and none at 7.20 Å, −19.6; none at 5.07 Å, all at 5.78 Å, all at 6.11 Å and none at 7.20 Å, −15.5; half at 5.07 Å, half at 5.78 Å, half at 6.11 Å and all at 7.20 Å, −13.9; all at 5.07 Å, none at 5.78 Å, all at 6.11 Å and none at 7.20 Å, −12.8; parallel, 0. With the full k-points, and relaxed only where that promised a gain, this state lies 20 meV per Cu below parallel spins. Relaxing this order promised next to no gain, so its structure is the one to which the parallel start relaxed. The list leaves out further states, from −13.9 up.", "Band gap (PBE): 0.85 eV, direct. That is in the zone of the magnetic cell, which is twice as large as the crystal's primitive cell and folds its bands."]}, "run_times": {"this_calculation": ["The learned potential PET-OMat, first guess at the structure, which DFT may not use (36 atoms): 11 s on 4 vCPUs (AMD EPYC).", "Our DFT code, PBE single point, 9 runs (36 atoms): from 23 s (24 k-points, light settings) to 1.9 min (24 k-points, spin-polarised) on 4 vCPUs (Intel Xeon), summing to 12 min.", "Our DFT code, PBE single point, 14 runs (spin-polarised): from 16 s (36 atoms, 24 k-points, light settings) to 2.4 min (72 atoms, 48 k-points) on 16 vCPUs, summing to 9.2 min.", "Our DFT code, PBE relaxation (36 atoms, 40 k-points, spin-polarised, 7 steps): 3.1 min on 16 vCPUs (Intel Xeon).", "Our DFT code, PBE single point with band energies, 3 runs (72 atoms, 48 k-points, spin-polarised): from 3.5 min (bands at 10 k-points) to 7.5 min (bands at 47 k-points) on 16 vCPUs, summing to 15 min.", "Together these used 8.0 vCPU-hours."]}}